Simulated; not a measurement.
{"formula": "BaZnAsO", "space_group": "P-3m1", "property": "dielectric response", "method": {"name": "r²SCAN perturbation theory, at 0 K", "program": "dft", "known_error": "In our tests against measurements, in r²SCAN, electronic permittivities were typically 5% off (81 crystals)."}, "notes": ["HSE06, or a U, can also open a gap in a crystal that is really a metal, and an insulator's response then doesn't apply to it."], "caution": "Some of these results are doubtful; see the notes after them.", "values": {"static_permittivity": null, "electronic_permittivity": null, "ionic_permittivity": null, "refractive_index": null, "principal_refractive_indices": null, "birefringence": null, "reflectance_below_the_gap": null, "electronic_polarisability_Å3_per_formula_unit": null, "static_permittivity_tensor": null, "electronic_permittivity_tensor": null, "born_charges_e": null, "infrared_active_frequencies_cm-1": null, "permittivity_that_each_adds": null, "other_optical_frequencies_cm-1": null, "highest_polar_longitudinal_frequency_cm-1": null}, "structure": {"cell": {"a": 4.423, "c": 10.302}, "sites": [["Ba", "2d", "1/3", "2/3", 0.1387], ["Zn", "2d", "1/3", "2/3", 0.6672], ["As", "2c", 0, 0, 0.3815], ["O", "2d", "1/3", "2/3", 0.8728]], "relaxed_in": "r²SCAN", "starting_structure": "a calculated one from the Alexandria database"}, "ground_state": {"method": "r²SCAN", "program": "dft", "energy_above_hull_meV_per_atom": 94, "magnetic_order": "none"}, "notes_on_the_results": {"notes": ["No permittivity is given. In r²SCAN the crystal has no gap, so it screens a steady field completely.", "The crystal has no gap in r²SCAN, and a separate run found one of 0.33 eV in HSE06.", "The remaining notes are on the crystal's structure and ground state.", "The ground state's bands, in r²SCAN, touch or overlap only slightly, and that functional can close a real gap."]}}